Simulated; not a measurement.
{"formula": "ZnTe", "space_group": "P6_422", "property": "Seebeck coefficient against doping and temperature", "of": {"carriers": "holes"}, "method": {"name": "Boltzmann equation at a constant relaxation time, on HSE06's bands with spin–orbit coupling, as our own script fitted them to its levels and r²SCAN's", "program": "The DFT code and BoltzTraP2 26.3.1", "known_error": "In our tests on 16 doped crystals with gaps under 1 eV in r²SCAN, it missed 66 measured coefficients by 20 μV/K in the median, and nine in ten by under 70. Our checks add no k-points between the lines that a note describes, so a value can occasionally be off by several times what they show, above all where many bands cross near an edge, as in a supercell."}, "notes": ["Each mass is that of one parabolic band with as many holes and the same conductivity or Seebeck coefficient.", "The values without an axis are for grains of all orientations side by side.", "While one sign of carrier conducts, the coefficient depends on how the relaxation time changes with energy, and not on its length. The second set of values has scattering in proportion to the density of states, which in doped crystals missed measurements by more, nearly always falling short, and sometimes had the wrong sign.", "The highest power factor is sought among the dopings of 10¹⁷ to 10²¹ per cm³ that give the coefficient the carriers' own sign, and leave the Fermi level within 0.5 eV of the gap.", "Doping only moves the Fermi level in the static crystal's bands, which is crude at 10²¹ per cm³. Phonon drag and polarons are left out, and whether the crystal can be so doped or so heated isn't calculated.", "The remaining notes are on the crystal's structure and ground state.", "Without spin–orbit coupling, a narrow gap in r²SCAN+rVV10 of a compound of Sb, Te, Hg or Tl can be too wide as well as too narrow.", "With spin–orbit coupling a gap in r²SCAN+rVV10 is usually too narrow, so it needn't be nearer the real one than the gap without."], "values": {"net_doping_per_cm3": [1e+18, 1e+19, 1e+20, 1e+21], "seebeck_coefficient_microvolt_per_K": {"300 K": [440, 243, 76, 17], "600 K": [519, 322, 141, 37], "900 K": [572, 376, 189, 60]}, "seebeck_coefficient_with_scattering_by_density_of_states_microvolt_per_K": {"300 K": [426, null, 46, 3], "600 K": [482, 284, 93, 6], "900 K": [520, 324, 132, 12]}, "seebeck_coefficient_by_axis_microvolt_per_K": {"a": {"300 K": [471, 274, 100, 28], "600 K": [564, 367, 185, 59], "900 K": [627, 431, 241, 91]}, "c": {"300 K": [null, 239, 72, 9], "600 K": [510, 313, 131, 22], "900 K": [559, 362, 173, 38]}}, "conductivity_over_relaxation_time_1e18_per_ohm_m_s": {"300 K": [0.087, 0.86, 7.9, 48], "600 K": [0.08, 0.8, 7.4, 47], "900 K": [0.073, 0.72, 6.8, 45]}, "conductivity_over_relaxation_time_by_axis_1e18_per_ohm_m_s": {"a": {"300 K": [0.015, 0.16, 2.0, 29], "600 K": [0.019, 0.19, 2.2, 29], "900 K": [0.022, 0.22, 2.4, 28]}, "c": {"300 K": [null, 2.3, 20, 85], "600 K": [0.2, 2.0, 18, 83], "900 K": [0.18, 1.7, 16, 79]}}, "undoped_seebeck_coefficient_microvolt_per_K": {"600 K": -342, "900 K": -224}, "undoped_seebeck_coefficient_with_scattering_by_density_of_states_microvolt_per_K": {"600 K": -876, "900 K": -508}, "undoped_seebeck_coefficient_by_axis_microvolt_per_K": {"a": {"600 K": -858, "900 K": -518}, "c": {"600 K": null, "900 K": -54}}, "undoped_conductivity_over_relaxation_time_1e18_per_ohm_m_s": {"600 K": 2e-05, "900 K": 0.0024}, "undoped_conductivity_over_relaxation_time_by_axis_1e18_per_ohm_m_s": {"a": {"600 K": 1.2e-05, "900 K": 0.0013}, "c": {"600 K": 3.8e-05, "900 K": 0.0046}}, "undoped_carriers_of_each_sign_per_cm3": {"600 K": 90000000000000.0, "900 K": 1.2e+16}, "fermi_level_below_the_valence_band_top_eV": {"300 K": [-0.08, -0.02, 0.1, 0.44], "600 K": [-0.2, -0.08, 0.08, 0.43], "900 K": [-0.35, -0.16, 0.04, 0.42]}, "conductivity_mass_in_electron_masses": {"300 K": [0.32, 0.33, 0.36, 0.59], "600 K": [0.35, 0.35, 0.38, 0.6], "900 K": [0.39, 0.39, 0.41, 0.62]}, "seebeck_mass_in_electron_masses": {"300 K": [0.66, 0.64, 0.57, 0.56], "600 K": [0.61, 0.61, 0.6, 0.62], "900 K": [0.62, 0.62, 0.63, 0.68]}, "highest_power_factor_over_relaxation_time_1e10_W_per_m_K2_s": {"300 K": 6.0, "600 K": 15, "900 K": 26}, "doping_at_that_power_factor_per_cm3": {"300 K": 3e+19, "600 K": 1e+20, "900 K": 2e+20}, "seebeck_coefficient_at_that_power_factor_microvolt_per_K": {"300 K": 158, "600 K": 139, "900 K": 144}, "gap_of_these_bands_eV": 1.28}, "structure": {"cell": {"a": 4.272, "c": 9.674}, "sites": [["Zn", "3c", 0.5, 0, 0], ["Te", "3d", 0.5, 0, 0.5]], "relaxed_in": "r²SCAN+rVV10", "starting_structure": "a calculated one from the Materials Project"}, "ground_state": {"method": "r²SCAN+rVV10", "program": "dft", "energy_above_hull_meV_per_atom": 141, "magnetic_order": "none"}, "notes_on_the_results": {"notes": ["The bands are r²SCAN's, corrected by a fit to HSE06's own levels at 41 k-points. Near the edges the fit misses a point that is left out of it by about 4 meV, on average.", "The bands have a gap of 1.28 eV, against a gap of 0.94 eV in r²SCAN with spin–orbit coupling.", "Within 0.3 eV of their top, the valence bands have maxima at a point near k = (0.07, 0, 0) (one valley, in one spin–orbit branch) and at A (one valley, 0.17 eV lower). Here k is in the reciprocal axes of the conventional cell. Valleys with a barrier of under 15 meV between them count as one. Where the coupling parts the spins, a valley that is named for a point may lie beside it. Where two bands cross, the interpolation can make the crossing look like a valley.", "The sums count the calculated bands' states within 1.2 eV of the band edges, with BoltzTraP2's limit on the Fermi function's argument (fd._FD_XMAX) set to 60. For the second set, our script finds the mean squared velocity at each energy in bins of 0.005 meV, on up to eight randomly shifted k-meshes.", "BoltzTraP2 interpolated the bands from 1,575 k-points that symmetry leaves distinct, and misses further points near the edges by about 1 meV. The crystal's lattice planes lie up to 9.7 Å apart, so each k-point near a band edge was put on a line of 12 across the zone, at right angles to those planes. As a check, the sums were repeated with lines of half as many, and with a Fourier series that is smoother from one line to the next, each time with other random shifts. That changes the given tables of Seebeck coefficients and conductivities by 5% or less, with a coefficient's size taken as at least 86 μV/K and at most 500. Any that it changes by over 5%, or doesn't give, is null, as is an axis's coefficient wherever its conductivity is. So is any mass or power factor that rests on one, or itself changes by over 10%, or whose best doping isn't settled.", "The undoped values hang on the gap, and the coefficient above all on the assumption that electrons and holes have the same relaxation time. At 600 and 900 K they hold only for a perfect crystal, since a real one's defects can outnumber so few carriers. At 300 K so few carriers cross the gap that they aren't given.", "The remaining notes are on the crystal's structure and ground state.", "The crystal's relaxation began in space group P3_121 with 6 atoms in the primitive cell, and ended within 0.03 Å of the higher symmetry of space group P6_422.", "The crystal lies 141 meV per atom above another structure of this formula, a measured one (COD 1540181) in space group F-43m."]}, "run_times": {"this_property": ["r²SCAN single point, 2 runs (6 atoms): 7 s (81 k-points) and 10 s (243 k-points) on 4 vCPUs (AMD EPYC).", "r²SCAN single point with band energies, 4 runs (6 atoms, 81 k-points): from 7 s (bands at 7 k-points) to 15 s (bands at 68 k-points) on 4 vCPUs (AMD EPYC), summing to 40 s.", "r²SCAN+SOC single point with band energies, 12 runs (6 atoms, 81 k-points): from 11 s (bands at 31 k-points) to 58 s (bands at 152 k-points) on 16 vCPUs, summing to 8.5 min.", "r²SCAN+SOC single point with band energies, 2 runs (6 atoms, 81 k-points): 15 s (bands at 3 k-points) and 18 s (bands at 7 k-points) on 4 vCPUs (AMD EPYC).", "Gaussian-process model of a hybrid's correction to the bands, 3 runs: 1 to 2 s each on 4 vCPUs (AMD EPYC), summing to 4 s.", "HSE06+SOC single point with band energies, 2 runs (6 atoms, 36 k-points, light settings): 2.0 min (bands at 15 k-points) and 2.1 min (bands at 19 k-points) on 16 vCPUs (AMD EPYC).", "BoltzTraP2, band interpolation and Boltzmann transport, 3 runs (6 atoms, 14 bands): from 42 s (1,575 irreducible k-points) to 73 s (1,359 irreducible k-points) on 4 vCPUs (AMD EPYC), summing to 2.9 min.", "BoltzTraP2, band interpolation and search for valleys (6 atoms, 14 bands, 361 irreducible k-points): 15 s on 4 vCPUs (AMD EPYC).", "Together these used 3.7 vCPU-hours."]}}